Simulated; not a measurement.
{"formula": "RuRh6Pt", "space_group": "P4/mmm", "property": "orbital make-up of the electronic states", "method": {"name": "r²SCAN, with Löwdin's projections of the states", "program": "our DFT code", "known_error": "In our tests on 61 crystals, our DFT code and VASP agreed within 0.05 eV on a centre and 1 point on a share nine times in ten, but another choice of orbitals often changes a share by 10 to 60% of itself, and typically moves a centre by 0.1 eV, or by 0.3 for an early metal's d and 0.7 for a metal's p."}, "notes": ["Our DFT code projects the states on free atoms' orbitals, made orthogonal by Löwdin's method, and our own script averages over energy, so counts and shares are approximate.", "A shell's centre is the mean energy of the middle 80% of its filled states, over all its element's atoms, and its marks are the means around their 10% and 90% points. Its count includes its share of the bonds, so a formally empty shell has one too.", "Energies are from the Fermi level, and states are counted down to −12 eV. A shell may have gaps between its marks, so its centre is a mean and needn't be a level. Weight in a distant band can pull a mark far out, and the centre too.", "Densities of states are of both spins, and are converged to about 5%, except beside narrow peaks and in dips. Those at the Fermi level are averaged over about 0.1 eV, so beside a steep edge they take in its tail.", "The rest of the states lies in shells that aren't named, such as most elements' outer s, or in no orbital, as between the atoms. Most metals' empty p shells aren't projected on, so their neighbours' counts and shares take in part of that weight.", "These states are calculated without spin–orbit coupling, which would split Pt 5d."], "structure": {"cell": {"a": 3.81, "c": 7.646}, "sites": [["Ru", "1a", 0, 0, 0], ["Rh", "1c", 0.5, 0.5, 0], ["Rh", "1d", 0.5, 0.5, 0.5], ["Rh", "4i", 0, 0.5, 0.2436], ["Pt", "1b", 0, 0, 0.5]], "relaxed_in": "r²SCAN", "starting_structure": "a calculated one from the Alexandria database"}, "values": {"filled_shells": {"Ru 4d": {"electrons_per_atom": 7.1, "centre_eV": -3.13, "lower_mark_eV": -5.6, "upper_mark_eV": -0.6}, "Rh 4d": {"electrons_per_atom": 8.1, "centre_eV": -3.12, "lower_mark_eV": -5.6, "upper_mark_eV": -0.7}, "Pt 5d": {"electrons_per_atom": 8.8, "centre_eV": -3.83, "lower_mark_eV": -5.9, "upper_mark_eV": -1.0}}, "states_at_the_fermi_level_per_eV_per_atom": 1.15, "mean_states_per_eV_per_atom_in_ranges_from_the_fermi_level": {"−1.5 to 0 eV": 1.23, "−0.3 to 0 eV": 1.19, "0 to 0.3 eV": 1.14, "0 to 1.5 eV": 1.06}, "shares_at_the_fermi_level_percent": {"Rh 4d": 72, "Ru 4d": 13, "Pt 5d": 10, "the rest": 5}, "states_at_the_fermi_level_per_eV_per_atom_of_its_element": {"Ru 4d": 1.17, "Rh 4d": 1.11, "Pt 5d": 0.9}}, "ground_state": {"method": "r²SCAN", "program": "our DFT code", "energy_above_hull_meV_per_atom": 6, "magnetic_order": "none"}, "notes_on_the_results": {"notes": ["Within 1.5 eV of the Fermi level the density of states, per eV and atom and averaged over about 0.1 eV, is highest (1.76) at +0.55 eV. Within 1.5 eV of the Fermi level it is lowest (0.26) at the upper end of that range."]}, "run_times": {"this_property": ["Our DFT code, r²SCAN single point with density of states (8 atoms, 405 k-points, 2,601-point k-mesh for the density of states): 40 s on 4 vCPUs (AMD EPYC)."]}}